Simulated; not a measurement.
{"series": "Quadrupole couplings: pairs of H in oxygen vacancies in amorphous InGaZnO₄ of low density (5.53 g/cm³)", "what_changes": "the site", "about": "These values are gathered from the members' own records, and the series may have further members that aren't given here. A pair of members is compared in the methods that have both. The methods disagree on it if two put it in opposite orders, each by more than any stated margin, and it's otherwise too close to tell if one is within that margin. Signs are counted likewise. A percentage is null where the mean size is within the margin. Agreement between methods doesn't show that they're right.", "quantities": [{"quantity": "the size of ⁷¹Ga's C_Q at the nearest metal to an H on metal at charge 0, in MHz", "methods_and_checks": ["Plane-wave PAW DFT in VASP 6.6.1, with the potentials In_d, Ga_d_GW, Zn, O and H, at 450 eV, in a periodic amorphous cell of about 72 metal atoms, made self-consistent at the one k-point (¼, ¼, ¼). Each run begins with a rough one in PBEsol, which in a charged cell gives a BRMIX warning, as it starts from neutral atoms. Every run is a single point at a structure that r²SCAN relaxed in our DFT code, in a cell that a learned potential had quenched. A defect's structure is a minimum from a search about one site. It needn't be the lowest there, nor its charge the stable one. The cell has one defect for about 100 O, and a uniform background cancels any charge. Its O are matched to the perfect film's by the least movement, which also names any vacant site, and a distance from the defect is from the nearest of that site and its H. r²SCAN and LAK are meta-GGAs, and HSE06 is a screened hybrid. A quadrupole coupling, as NMR sees it, is C_Q = eQV_zz/h, where V_zz is the largest principal value in size of the electric field gradient at the nucleus, with the atoms at rest and no spin. η is that tensor's asymmetry, from 0 to 1, and near 1 the sign of C_Q means little. Q is 2.85783 for ²H, −25.58 for ¹⁷O, 772 for ¹¹⁵In, 107 for ⁷¹Ga and 122 for ⁶⁷Zn, in mb (Pyykkö, Mol. Phys. 116, 1328, 2018), the last good to 8%. The cores are frozen, so their polarisation is left out. The atoms described are any H, any hydroxyl's O, the nearest metal to any H on metal and, where electrons are trapped, the nearby metal or pair of metals whose spheres gain most s electrons in r²SCAN. Beside an H, those must also match the metals that hold the electrons in our DFT code. If that leaves no O or no metal, the most changed one is added, which is that within 4 Å whose 1s level the defect moves most, up or down. In, Ga and Zn count as bonded to O within 2.65, 2.35 and 2.5 Å, and to H within 2.45, 2.2 and 2.25, and H to O within 1.3. Against PySCF's r²SCAN with all electrons in 11 small molecules, the gradients at In, Ga and Zn were on average 10 to 12% too small with the usual potentials, and 2 to 4% with semicore ones, which free the next s and p shells. With either they were about 4% too small at O, and 3% too large at H. In four cells of amorphous InGaZnO₄, semicore potentials raised In's by 10%, Ga's by 9% and Zn's by 4%. No value here is corrected for that. In five defects' cells with the usual potentials, a cutoff of 600 eV or four k-points moved an element's in r²SCAN by under 1% on average. No larger cell was tried, and no second code has repeated a film. Against seven measured couplings of Zn, Ga and O in crystalline oxides and hydroxides, r²SCAN's median miss was 20%, which misses our bar of 15%, LAK's 20% and HSE06's 18%. r²SCAN's were 20 to 26% too small at three Ga, 43% at the one Zn, and up to 17% too large at three O. With semicore potentials, which we tried afterwards, its median miss was 18%. We found none at In or H, or in a film."], "members": [{"member": "cell 1, site 111, Ga 33 (3 O and 1 H)", "r²SCAN": 9.3, "LAK": 9.3, "HSE06": 9.5}, {"member": "cell 1, site 111, Ga 35 (3 O and 1 H)", "r²SCAN": 18.6, "LAK": 18.4, "HSE06": 19.1}, {"member": "cell 2, site 166, Ga 43 (3 O and 1 H)", "note": "Its form leaves a lasting rearrangement of the film.", "r²SCAN": 13.1, "LAK": 13.3, "HSE06": 14.0}, {"member": "cell 3, site 116, Ga 45 (3 O and 1 H)", "note": "Its form leaves a lasting rearrangement of the film.", "r²SCAN": 7.2, "LAK": 7.2, "HSE06": 7.8}, {"member": "cell 4, site 130, Ga 30 (3 O and 1 H)", "r²SCAN": 12.7, "LAK": 12.6, "HSE06": 13.2}, {"member": "cell 4, site 130, Ga 39 (4 O and 1 H)", "r²SCAN": 24.4, "LAK": 24.7, "HSE06": 25.2}], "agreement": {"margin": 0.2, "all methods": {"on_each_member's_sign": {"agree": 6, "disagree": 0}, "on_each_pair's_order": {"agree": 15, "disagree": 0}}, "LAK against r²SCAN": {"on_each_member's_sign": {"agree": 6, "disagree": 0}, "on_each_pair's_order": {"agree": 15, "disagree": 0}, "mean_difference": 0.0333, "mean_absolute_difference_as_percent_of_the_mean_size": 0.9, "mean_absolute_difference_in_changes_between_members_as_percent_of_their_mean_size": 3.0}, "HSE06 against r²SCAN": {"on_each_member's_sign": {"agree": 6, "disagree": 0}, "on_each_pair's_order": {"agree": 15, "disagree": 0}, "mean_difference": 0.583, "mean_absolute_difference_as_percent_of_the_mean_size": 4.1, "mean_absolute_difference_in_changes_between_members_as_percent_of_their_mean_size": 3.9}}}, {"quantity": "the size of ⁷¹Ga's C_Q at the nearest metal to an H on metal at charge +2, in MHz", "methods_and_checks": ["Plane-wave PAW DFT in VASP 6.6.1, with the potentials In_d, Ga_d_GW, Zn, O and H, at 450 eV, in a periodic amorphous cell of about 72 metal atoms, made self-consistent at the one k-point (¼, ¼, ¼). Each run begins with a rough one in PBEsol, which in a charged cell gives a BRMIX warning, as it starts from neutral atoms. Every run is a single point at a structure that r²SCAN relaxed in our DFT code, in a cell that a learned potential had quenched. A defect's structure is a minimum from a search about one site. It needn't be the lowest there, nor its charge the stable one. The cell has one defect for about 100 O, and a uniform background cancels any charge. Its O are matched to the perfect film's by the least movement, which also names any vacant site, and a distance from the defect is from the nearest of that site and its H. r²SCAN and LAK are meta-GGAs, and HSE06 is a screened hybrid. A quadrupole coupling, as NMR sees it, is C_Q = eQV_zz/h, where V_zz is the largest principal value in size of the electric field gradient at the nucleus, with the atoms at rest and no spin. η is that tensor's asymmetry, from 0 to 1, and near 1 the sign of C_Q means little. Q is 2.85783 for ²H, −25.58 for ¹⁷O, 772 for ¹¹⁵In, 107 for ⁷¹Ga and 122 for ⁶⁷Zn, in mb (Pyykkö, Mol. Phys. 116, 1328, 2018), the last good to 8%. The cores are frozen, so their polarisation is left out. The atoms described are any H, any hydroxyl's O, the nearest metal to any H on metal and, where electrons are trapped, the nearby metal or pair of metals whose spheres gain most s electrons in r²SCAN. Beside an H, those must also match the metals that hold the electrons in our DFT code. If that leaves no O or no metal, the most changed one is added, which is that within 4 Å whose 1s level the defect moves most, up or down. In, Ga and Zn count as bonded to O within 2.65, 2.35 and 2.5 Å, and to H within 2.45, 2.2 and 2.25, and H to O within 1.3. Against PySCF's r²SCAN with all electrons in 11 small molecules, the gradients at In, Ga and Zn were on average 10 to 12% too small with the usual potentials, and 2 to 4% with semicore ones, which free the next s and p shells. With either they were about 4% too small at O, and 3% too large at H. In four cells of amorphous InGaZnO₄, semicore potentials raised In's by 10%, Ga's by 9% and Zn's by 4%. No value here is corrected for that. In five defects' cells with the usual potentials, a cutoff of 600 eV or four k-points moved an element's in r²SCAN by under 1% on average. No larger cell was tried, and no second code has repeated a film. Against seven measured couplings of Zn, Ga and O in crystalline oxides and hydroxides, r²SCAN's median miss was 20%, which misses our bar of 15%, LAK's 20% and HSE06's 18%. r²SCAN's were 20 to 26% too small at three Ga, 43% at the one Zn, and up to 17% too large at three O. With semicore potentials, which we tried afterwards, its median miss was 18%. We found none at In or H, or in a film."], "members": [{"member": "cell 1, site 111, Ga 35 (3 O and 1 H)", "r²SCAN": 13.8, "LAK": 13.7, "HSE06": 14.1}, {"member": "cell 2, site 166, Ga 43 (3 O and 1 H)", "note": "Its form leaves a lasting rearrangement of the film.", "r²SCAN": 7.5, "LAK": 7.5, "HSE06": 7.9}, {"member": "cell 3, site 116, Ga 45 (3 O and 1 H)", "r²SCAN": 12.4, "LAK": 12.4, "HSE06": 12.9}, {"member": "cell 4, site 130, Ga 30 (3 O and 1 H)", "r²SCAN": 15.5, "LAK": 15.5, "HSE06": 16.2}], "agreement": {"margin": 0.2, "all methods": {"on_each_member's_sign": {"agree": 4, "disagree": 0}, "on_each_pair's_order": {"agree": 6, "disagree": 0}}, "LAK against r²SCAN": {"on_each_member's_sign": {"agree": 4, "disagree": 0}, "on_each_pair's_order": {"agree": 6, "disagree": 0}, "mean_difference": -0.025, "mean_absolute_difference_as_percent_of_the_mean_size": 0.2, "mean_absolute_difference_in_changes_between_members_as_percent_of_their_mean_size": 1.2}, "HSE06 against r²SCAN": {"on_each_member's_sign": {"agree": 4, "disagree": 0}, "on_each_pair's_order": {"agree": 6, "disagree": 0}, "mean_difference": 0.475, "mean_absolute_difference_as_percent_of_the_mean_size": 3.9, "mean_absolute_difference_in_changes_between_members_as_percent_of_their_mean_size": 5.1}}}, {"quantity": "the size of ²H's C_Q at an H on metal at charge 0, in MHz", "methods_and_checks": ["Plane-wave PAW DFT in VASP 6.6.1, with the potentials In_d, Ga_d_GW, Zn, O and H, at 450 eV, in a periodic amorphous cell of about 72 metal atoms, made self-consistent at the one k-point (¼, ¼, ¼). Each run begins with a rough one in PBEsol, which in a charged cell gives a BRMIX warning, as it starts from neutral atoms. Every run is a single point at a structure that r²SCAN relaxed in our DFT code, in a cell that a learned potential had quenched. A defect's structure is a minimum from a search about one site. It needn't be the lowest there, nor its charge the stable one. The cell has one defect for about 100 O, and a uniform background cancels any charge. Its O are matched to the perfect film's by the least movement, which also names any vacant site, and a distance from the defect is from the nearest of that site and its H. r²SCAN and LAK are meta-GGAs, and HSE06 is a screened hybrid. A quadrupole coupling, as NMR sees it, is C_Q = eQV_zz/h, where V_zz is the largest principal value in size of the electric field gradient at the nucleus, with the atoms at rest and no spin. η is that tensor's asymmetry, from 0 to 1, and near 1 the sign of C_Q means little. Q is 2.85783 for ²H, −25.58 for ¹⁷O, 772 for ¹¹⁵In, 107 for ⁷¹Ga and 122 for ⁶⁷Zn, in mb (Pyykkö, Mol. Phys. 116, 1328, 2018), the last good to 8%. The cores are frozen, so their polarisation is left out. The atoms described are any H, any hydroxyl's O, the nearest metal to any H on metal and, where electrons are trapped, the nearby metal or pair of metals whose spheres gain most s electrons in r²SCAN. Beside an H, those must also match the metals that hold the electrons in our DFT code. If that leaves no O or no metal, the most changed one is added, which is that within 4 Å whose 1s level the defect moves most, up or down. In, Ga and Zn count as bonded to O within 2.65, 2.35 and 2.5 Å, and to H within 2.45, 2.2 and 2.25, and H to O within 1.3. Against PySCF's r²SCAN with all electrons in 11 small molecules, the gradients at In, Ga and Zn were on average 10 to 12% too small with the usual potentials, and 2 to 4% with semicore ones, which free the next s and p shells. With either they were about 4% too small at O, and 3% too large at H. In four cells of amorphous InGaZnO₄, semicore potentials raised In's by 10%, Ga's by 9% and Zn's by 4%. No value here is corrected for that. In five defects' cells with the usual potentials, a cutoff of 600 eV or four k-points moved an element's in r²SCAN by under 1% on average. No larger cell was tried, and no second code has repeated a film. Against seven measured couplings of Zn, Ga and O in crystalline oxides and hydroxides, r²SCAN's median miss was 20%, which misses our bar of 15%, LAK's 20% and HSE06's 18%. r²SCAN's were 20 to 26% too small at three Ga, 43% at the one Zn, and up to 17% too large at three O. With semicore potentials, which we tried afterwards, its median miss was 18%. We found none at In or H, or in a film."], "members": [{"member": "cell 1, site 111, H 167 (InGa)", "r²SCAN": 0.07, "LAK": 0.073, "HSE06": 0.071}, {"member": "cell 1, site 111, H 168 (GaZn)", "r²SCAN": 0.074, "LAK": 0.077, "HSE06": 0.077}, {"member": "cell 2, site 166, H 167 (Zn2)", "note": "Its form leaves a lasting rearrangement of the film.", "r²SCAN": 0.076, "LAK": 0.078, "HSE06": 0.078}, {"member": "cell 2, site 166, H 168 (InGa)", "note": "Its form leaves a lasting rearrangement of the film.", "r²SCAN": 0.062, "LAK": 0.065, "HSE06": 0.064}, {"member": "cell 3, site 116, H 167 (Zn2)", "note": "Its form leaves a lasting rearrangement of the film.", "r²SCAN": 0.054, "LAK": 0.056, "HSE06": 0.056}, {"member": "cell 3, site 116, H 168 (GaZn)", "note": "Its form leaves a lasting rearrangement of the film.", "r²SCAN": 0.079, "LAK": 0.082, "HSE06": 0.082}, {"member": "cell 4, site 130, H 167 (InGa)", "r²SCAN": 0.074, "LAK": 0.077, "HSE06": 0.076}, {"member": "cell 4, site 130, H 168 (GaZn)", "r²SCAN": 0.085, "LAK": 0.087, "HSE06": 0.088}, {"member": "cell 5, site 152, H 167 (InZn)", "r²SCAN": 0.052, "LAK": 0.054, "HSE06": 0.054}, {"member": "cell 5, site 152, H 168 (In)", "r²SCAN": 0.066, "LAK": 0.069, "HSE06": 0.067}, {"member": "cell 6, site 156, H 167 (In3)", "note": "Its form relaxes to another structure in HSE06.", "r²SCAN": 0.039, "LAK": 0.041, "HSE06": 0.041}, {"member": "cell 6, site 156, H 168 (InZn)", "note": "Its form relaxes to another structure in HSE06.", "r²SCAN": 0.064, "LAK": 0.066, "HSE06": 0.066}, {"member": "cell 7, site 136, H 167 (InZn)", "r²SCAN": 0.082, "LAK": 0.085, "HSE06": 0.084}, {"member": "cell 7, site 136, H 168 (In)", "r²SCAN": 0.069, "LAK": 0.072, "HSE06": 0.069}, {"member": "cell 8, site 85, H 167 (In)", "r²SCAN": 0.062, "LAK": 0.065, "HSE06": 0.063}, {"member": "cell 8, site 85, H 168 (InZn)", "r²SCAN": 0.068, "LAK": 0.071, "HSE06": 0.071}], "agreement": {"margin": 0.002, "all methods": {"on_each_member's_sign": {"agree": 16, "disagree": 0}, "on_each_pair's_order": {"agree": 105, "disagree": 0, "too_close_to_tell": 15}}, "LAK against r²SCAN": {"on_each_member's_sign": {"agree": 16, "disagree": 0}, "on_each_pair's_order": {"agree": 107, "disagree": 0, "too_close_to_tell": 13}, "mean_difference": 0.00262, "mean_absolute_difference_as_percent_of_the_mean_size": 3.9, "mean_absolute_difference_in_changes_between_members_as_percent_of_their_mean_size": 3.7}, "HSE06 against r²SCAN": {"on_each_member's_sign": {"agree": 16, "disagree": 0}, "on_each_pair's_order": {"agree": 106, "disagree": 0, "too_close_to_tell": 14}, "mean_difference": 0.00194, "mean_absolute_difference_as_percent_of_the_mean_size": 2.9, "mean_absolute_difference_in_changes_between_members_as_percent_of_their_mean_size": 6.8}}}, {"quantity": "the size of ²H's C_Q at an H on metal at charge +2, in MHz", "methods_and_checks": ["Plane-wave PAW DFT in VASP 6.6.1, with the potentials In_d, Ga_d_GW, Zn, O and H, at 450 eV, in a periodic amorphous cell of about 72 metal atoms, made self-consistent at the one k-point (¼, ¼, ¼). Each run begins with a rough one in PBEsol, which in a charged cell gives a BRMIX warning, as it starts from neutral atoms. Every run is a single point at a structure that r²SCAN relaxed in our DFT code, in a cell that a learned potential had quenched. A defect's structure is a minimum from a search about one site. It needn't be the lowest there, nor its charge the stable one. The cell has one defect for about 100 O, and a uniform background cancels any charge. Its O are matched to the perfect film's by the least movement, which also names any vacant site, and a distance from the defect is from the nearest of that site and its H. r²SCAN and LAK are meta-GGAs, and HSE06 is a screened hybrid. A quadrupole coupling, as NMR sees it, is C_Q = eQV_zz/h, where V_zz is the largest principal value in size of the electric field gradient at the nucleus, with the atoms at rest and no spin. η is that tensor's asymmetry, from 0 to 1, and near 1 the sign of C_Q means little. Q is 2.85783 for ²H, −25.58 for ¹⁷O, 772 for ¹¹⁵In, 107 for ⁷¹Ga and 122 for ⁶⁷Zn, in mb (Pyykkö, Mol. Phys. 116, 1328, 2018), the last good to 8%. The cores are frozen, so their polarisation is left out. The atoms described are any H, any hydroxyl's O, the nearest metal to any H on metal and, where electrons are trapped, the nearby metal or pair of metals whose spheres gain most s electrons in r²SCAN. Beside an H, those must also match the metals that hold the electrons in our DFT code. If that leaves no O or no metal, the most changed one is added, which is that within 4 Å whose 1s level the defect moves most, up or down. In, Ga and Zn count as bonded to O within 2.65, 2.35 and 2.5 Å, and to H within 2.45, 2.2 and 2.25, and H to O within 1.3. Against PySCF's r²SCAN with all electrons in 11 small molecules, the gradients at In, Ga and Zn were on average 10 to 12% too small with the usual potentials, and 2 to 4% with semicore ones, which free the next s and p shells. With either they were about 4% too small at O, and 3% too large at H. In four cells of amorphous InGaZnO₄, semicore potentials raised In's by 10%, Ga's by 9% and Zn's by 4%. No value here is corrected for that. In five defects' cells with the usual potentials, a cutoff of 600 eV or four k-points moved an element's in r²SCAN by under 1% on average. No larger cell was tried, and no second code has repeated a film. Against seven measured couplings of Zn, Ga and O in crystalline oxides and hydroxides, r²SCAN's median miss was 20%, which misses our bar of 15%, LAK's 20% and HSE06's 18%. r²SCAN's were 20 to 26% too small at three Ga, 43% at the one Zn, and up to 17% too large at three O. With semicore potentials, which we tried afterwards, its median miss was 18%. We found none at In or H, or in a film."], "members": [{"member": "cell 1, site 111, H 167 (InGa)", "r²SCAN": 0.068, "LAK": 0.072, "HSE06": 0.069}, {"member": "cell 2, site 166, H 167 (InGa)", "note": "Its form leaves a lasting rearrangement of the film.", "r²SCAN": 0.065, "LAK": 0.068, "HSE06": 0.067}, {"member": "cell 3, site 116, H 167 (GaZn)", "r²SCAN": 0.077, "LAK": 0.079, "HSE06": 0.079}, {"member": "cell 4, site 130, H 167 (GaZn)", "r²SCAN": 0.074, "LAK": 0.077, "HSE06": 0.077}, {"member": "cell 5, site 152, H 167 (In2)", "r²SCAN": 0.053, "LAK": 0.054, "HSE06": 0.054}, {"member": "cell 6, site 156, H 167 (In3)", "r²SCAN": 0.03, "LAK": 0.031, "HSE06": 0.031}, {"member": "cell 7, site 136, H 167 (InZn)", "r²SCAN": 0.051, "LAK": 0.053, "HSE06": 0.054}, {"member": "cell 8, site 85, H 167 (In2)", "r²SCAN": 0.058, "LAK": 0.061, "HSE06": 0.06}], "agreement": {"margin": 0.002, "all methods": {"on_each_member's_sign": {"agree": 8, "disagree": 0}, "on_each_pair's_order": {"agree": 25, "disagree": 0, "too_close_to_tell": 3}}, "LAK against r²SCAN": {"on_each_member's_sign": {"agree": 8, "disagree": 0}, "on_each_pair's_order": {"agree": 26, "disagree": 0, "too_close_to_tell": 2}, "mean_difference": 0.00237, "mean_absolute_difference_as_percent_of_the_mean_size": 4.0, "mean_absolute_difference_in_changes_between_members_as_percent_of_their_mean_size": 7.1}, "HSE06 against r²SCAN": {"on_each_member's_sign": {"agree": 8, "disagree": 0}, "on_each_pair's_order": {"agree": 25, "disagree": 0, "too_close_to_tell": 3}, "mean_difference": 0.00188, "mean_absolute_difference_as_percent_of_the_mean_size": 3.2, "mean_absolute_difference_in_changes_between_members_as_percent_of_their_mean_size": 5.4}}}, {"quantity": "the size of ²H's C_Q at a hydroxyl's H at charge +2, in MHz", "methods_and_checks": ["Plane-wave PAW DFT in VASP 6.6.1, with the potentials In_d, Ga_d_GW, Zn, O and H, at 450 eV, in a periodic amorphous cell of about 72 metal atoms, made self-consistent at the one k-point (¼, ¼, ¼). Each run begins with a rough one in PBEsol, which in a charged cell gives a BRMIX warning, as it starts from neutral atoms. Every run is a single point at a structure that r²SCAN relaxed in our DFT code, in a cell that a learned potential had quenched. A defect's structure is a minimum from a search about one site. It needn't be the lowest there, nor its charge the stable one. The cell has one defect for about 100 O, and a uniform background cancels any charge. Its O are matched to the perfect film's by the least movement, which also names any vacant site, and a distance from the defect is from the nearest of that site and its H. r²SCAN and LAK are meta-GGAs, and HSE06 is a screened hybrid. A quadrupole coupling, as NMR sees it, is C_Q = eQV_zz/h, where V_zz is the largest principal value in size of the electric field gradient at the nucleus, with the atoms at rest and no spin. η is that tensor's asymmetry, from 0 to 1, and near 1 the sign of C_Q means little. Q is 2.85783 for ²H, −25.58 for ¹⁷O, 772 for ¹¹⁵In, 107 for ⁷¹Ga and 122 for ⁶⁷Zn, in mb (Pyykkö, Mol. Phys. 116, 1328, 2018), the last good to 8%. The cores are frozen, so their polarisation is left out. The atoms described are any H, any hydroxyl's O, the nearest metal to any H on metal and, where electrons are trapped, the nearby metal or pair of metals whose spheres gain most s electrons in r²SCAN. Beside an H, those must also match the metals that hold the electrons in our DFT code. If that leaves no O or no metal, the most changed one is added, which is that within 4 Å whose 1s level the defect moves most, up or down. In, Ga and Zn count as bonded to O within 2.65, 2.35 and 2.5 Å, and to H within 2.45, 2.2 and 2.25, and H to O within 1.3. Against PySCF's r²SCAN with all electrons in 11 small molecules, the gradients at In, Ga and Zn were on average 10 to 12% too small with the usual potentials, and 2 to 4% with semicore ones, which free the next s and p shells. With either they were about 4% too small at O, and 3% too large at H. In four cells of amorphous InGaZnO₄, semicore potentials raised In's by 10%, Ga's by 9% and Zn's by 4%. No value here is corrected for that. In five defects' cells with the usual potentials, a cutoff of 600 eV or four k-points moved an element's in r²SCAN by under 1% on average. No larger cell was tried, and no second code has repeated a film. Against seven measured couplings of Zn, Ga and O in crystalline oxides and hydroxides, r²SCAN's median miss was 20%, which misses our bar of 15%, LAK's 20% and HSE06's 18%. r²SCAN's were 20 to 26% too small at three Ga, 43% at the one Zn, and up to 17% too large at three O. With semicore potentials, which we tried afterwards, its median miss was 18%. We found none at In or H, or in a film."], "members": [{"member": "cell 1, site 111, H 168 (In2Zn)", "r²SCAN": 0.287, "LAK": 0.287, "HSE06": 0.289}, {"member": "cell 2, site 166, H 168 (InGa)", "note": "Its form leaves a lasting rearrangement of the film.", "r²SCAN": 0.237, "LAK": 0.236, "HSE06": 0.238}, {"member": "cell 3, site 116, H 168 (Ga2)", "r²SCAN": 0.188, "LAK": 0.185, "HSE06": 0.188}, {"member": "cell 4, site 130, H 168 (In2Ga)", "r²SCAN": 0.235, "LAK": 0.234, "HSE06": 0.236}, {"member": "cell 5, site 152, H 168 (In3)", "r²SCAN": 0.262, "LAK": 0.262, "HSE06": 0.263}, {"member": "cell 6, site 156, H 168 (In2)", "r²SCAN": 0.247, "LAK": 0.247, "HSE06": 0.248}, {"member": "cell 7, site 136, H 168 (In2Zn)", "r²SCAN": 0.286, "LAK": 0.287, "HSE06": 0.288}, {"member": "cell 8, site 85, H 168 (InGaZn)", "r²SCAN": 0.182, "LAK": 0.18, "HSE06": 0.182}], "agreement": {"margin": 0.002, "all methods": {"on_each_member's_sign": {"agree": 8, "disagree": 0}, "on_each_pair's_order": {"agree": 26, "disagree": 0, "too_close_to_tell": 2}}, "LAK against r²SCAN": {"on_each_member's_sign": {"agree": 8, "disagree": 0}, "on_each_pair's_order": {"agree": 26, "disagree": 0, "too_close_to_tell": 2}, "mean_difference": -0.00075, "mean_absolute_difference_as_percent_of_the_mean_size": 0.4, "mean_absolute_difference_in_changes_between_members_as_percent_of_their_mean_size": 3.2}, "HSE06 against r²SCAN": {"on_each_member's_sign": {"agree": 8, "disagree": 0}, "on_each_pair's_order": {"agree": 26, "disagree": 0, "too_close_to_tell": 2}, "mean_difference": 0.001, "mean_absolute_difference_as_percent_of_the_mean_size": 0.4, "mean_absolute_difference_in_changes_between_members_as_percent_of_their_mean_size": 1.8}}}, {"quantity": "the size of ¹⁷O's C_Q at the most changed O within 4 Å at charge 0, in MHz", "methods_and_checks": ["Plane-wave PAW DFT in VASP 6.6.1, with the potentials In_d, Ga_d_GW, Zn, O and H, at 450 eV, in a periodic amorphous cell of about 72 metal atoms, made self-consistent at the one k-point (¼, ¼, ¼). Each run begins with a rough one in PBEsol, which in a charged cell gives a BRMIX warning, as it starts from neutral atoms. Every run is a single point at a structure that r²SCAN relaxed in our DFT code, in a cell that a learned potential had quenched. A defect's structure is a minimum from a search about one site. It needn't be the lowest there, nor its charge the stable one. The cell has one defect for about 100 O, and a uniform background cancels any charge. Its O are matched to the perfect film's by the least movement, which also names any vacant site, and a distance from the defect is from the nearest of that site and its H. r²SCAN and LAK are meta-GGAs, and HSE06 is a screened hybrid. A quadrupole coupling, as NMR sees it, is C_Q = eQV_zz/h, where V_zz is the largest principal value in size of the electric field gradient at the nucleus, with the atoms at rest and no spin. η is that tensor's asymmetry, from 0 to 1, and near 1 the sign of C_Q means little. Q is 2.85783 for ²H, −25.58 for ¹⁷O, 772 for ¹¹⁵In, 107 for ⁷¹Ga and 122 for ⁶⁷Zn, in mb (Pyykkö, Mol. Phys. 116, 1328, 2018), the last good to 8%. The cores are frozen, so their polarisation is left out. The atoms described are any H, any hydroxyl's O, the nearest metal to any H on metal and, where electrons are trapped, the nearby metal or pair of metals whose spheres gain most s electrons in r²SCAN. Beside an H, those must also match the metals that hold the electrons in our DFT code. If that leaves no O or no metal, the most changed one is added, which is that within 4 Å whose 1s level the defect moves most, up or down. In, Ga and Zn count as bonded to O within 2.65, 2.35 and 2.5 Å, and to H within 2.45, 2.2 and 2.25, and H to O within 1.3. Against PySCF's r²SCAN with all electrons in 11 small molecules, the gradients at In, Ga and Zn were on average 10 to 12% too small with the usual potentials, and 2 to 4% with semicore ones, which free the next s and p shells. With either they were about 4% too small at O, and 3% too large at H. In four cells of amorphous InGaZnO₄, semicore potentials raised In's by 10%, Ga's by 9% and Zn's by 4%. No value here is corrected for that. In five defects' cells with the usual potentials, a cutoff of 600 eV or four k-points moved an element's in r²SCAN by under 1% on average. No larger cell was tried, and no second code has repeated a film. Against seven measured couplings of Zn, Ga and O in crystalline oxides and hydroxides, r²SCAN's median miss was 20%, which misses our bar of 15%, LAK's 20% and HSE06's 18%. r²SCAN's were 20 to 26% too small at three Ga, 43% at the one Zn, and up to 17% too large at three O. With semicore potentials, which we tried afterwards, its median miss was 18%. We found none at In or H, or in a film."], "members": [{"member": "cell 1, site 111, O 121 (In2Ga)", "r²SCAN": 4.12, "LAK": 3.82, "HSE06": 4.33}, {"member": "cell 2, site 166, O 154 (InGaZn2)", "note": "Its form leaves a lasting rearrangement of the film.", "r²SCAN": 2.35, "LAK": 2.3, "HSE06": 2.36}, {"member": "cell 3, site 116, O 155 (InGaZn)", "note": "Its form leaves a lasting rearrangement of the film.", "r²SCAN": 3.26, "LAK": 3.09, "HSE06": 3.32}, {"member": "cell 4, site 130, O 97 (Ga2Zn2)", "r²SCAN": 2.76, "LAK": 2.63, "HSE06": 2.84}, {"member": "cell 5, site 152, O 126 (In2Ga)", "r²SCAN": 5.72, "LAK": 5.35, "HSE06": 5.96}, {"member": "cell 6, site 156, O 137 (Ga2Zn)", "note": "Its form relaxes to another structure in HSE06.", "r²SCAN": 5.14, "LAK": 4.83, "HSE06": 5.31}, {"member": "cell 7, site 136, O 130 (In2Zn)", "r²SCAN": 5.3, "LAK": 4.81, "HSE06": 5.55}, {"member": "cell 8, site 85, O 124 (In2Ga)", "r²SCAN": 4.09, "LAK": 3.76, "HSE06": 4.28}], "agreement": {"margin": 0.02, "all methods": {"on_each_member's_sign": {"agree": 8, "disagree": 0}, "on_each_pair's_order": {"agree": 27, "disagree": 0, "too_close_to_tell": 1}}, "LAK against r²SCAN": {"on_each_member's_sign": {"agree": 8, "disagree": 0}, "on_each_pair's_order": {"agree": 27, "disagree": 0, "too_close_to_tell": 1}, "mean_difference": -0.269, "mean_absolute_difference_as_percent_of_the_mean_size": 6.6, "mean_absolute_difference_in_changes_between_members_as_percent_of_their_mean_size": 11.4}, "HSE06 against r²SCAN": {"on_each_member's_sign": {"agree": 8, "disagree": 0}, "on_each_pair's_order": {"agree": 28, "disagree": 0}, "mean_difference": 0.151, "mean_absolute_difference_as_percent_of_the_mean_size": 3.7, "mean_absolute_difference_in_changes_between_members_as_percent_of_their_mean_size": 7.1}}}, {"quantity": "the size of ¹⁷O's C_Q at a hydroxyl's O at charge +2, in MHz", "methods_and_checks": ["Plane-wave PAW DFT in VASP 6.6.1, with the potentials In_d, Ga_d_GW, Zn, O and H, at 450 eV, in a periodic amorphous cell of about 72 metal atoms, made self-consistent at the one k-point (¼, ¼, ¼). Each run begins with a rough one in PBEsol, which in a charged cell gives a BRMIX warning, as it starts from neutral atoms. Every run is a single point at a structure that r²SCAN relaxed in our DFT code, in a cell that a learned potential had quenched. A defect's structure is a minimum from a search about one site. It needn't be the lowest there, nor its charge the stable one. The cell has one defect for about 100 O, and a uniform background cancels any charge. Its O are matched to the perfect film's by the least movement, which also names any vacant site, and a distance from the defect is from the nearest of that site and its H. r²SCAN and LAK are meta-GGAs, and HSE06 is a screened hybrid. A quadrupole coupling, as NMR sees it, is C_Q = eQV_zz/h, where V_zz is the largest principal value in size of the electric field gradient at the nucleus, with the atoms at rest and no spin. η is that tensor's asymmetry, from 0 to 1, and near 1 the sign of C_Q means little. Q is 2.85783 for ²H, −25.58 for ¹⁷O, 772 for ¹¹⁵In, 107 for ⁷¹Ga and 122 for ⁶⁷Zn, in mb (Pyykkö, Mol. Phys. 116, 1328, 2018), the last good to 8%. The cores are frozen, so their polarisation is left out. The atoms described are any H, any hydroxyl's O, the nearest metal to any H on metal and, where electrons are trapped, the nearby metal or pair of metals whose spheres gain most s electrons in r²SCAN. Beside an H, those must also match the metals that hold the electrons in our DFT code. If that leaves no O or no metal, the most changed one is added, which is that within 4 Å whose 1s level the defect moves most, up or down. In, Ga and Zn count as bonded to O within 2.65, 2.35 and 2.5 Å, and to H within 2.45, 2.2 and 2.25, and H to O within 1.3. Against PySCF's r²SCAN with all electrons in 11 small molecules, the gradients at In, Ga and Zn were on average 10 to 12% too small with the usual potentials, and 2 to 4% with semicore ones, which free the next s and p shells. With either they were about 4% too small at O, and 3% too large at H. In four cells of amorphous InGaZnO₄, semicore potentials raised In's by 10%, Ga's by 9% and Zn's by 4%. No value here is corrected for that. In five defects' cells with the usual potentials, a cutoff of 600 eV or four k-points moved an element's in r²SCAN by under 1% on average. No larger cell was tried, and no second code has repeated a film. Against seven measured couplings of Zn, Ga and O in crystalline oxides and hydroxides, r²SCAN's median miss was 20%, which misses our bar of 15%, LAK's 20% and HSE06's 18%. r²SCAN's were 20 to 26% too small at three Ga, 43% at the one Zn, and up to 17% too large at three O. With semicore potentials, which we tried afterwards, its median miss was 18%. We found none at In or H, or in a film."], "members": [{"member": "cell 1, site 111, O 95 (In2Zn)", "r²SCAN": 6.0, "LAK": 6.29, "HSE06": 5.95}, {"member": "cell 2, site 166, O 121 (InGa)", "note": "Its form leaves a lasting rearrangement of the film.", "r²SCAN": 7.25, "LAK": 7.02, "HSE06": 7.46}, {"member": "cell 3, site 116, O 119 (Ga2)", "r²SCAN": 4.92, "LAK": 4.88, "HSE06": 5.01}, {"member": "cell 4, site 130, O 92 (In2Ga)", "r²SCAN": 5.45, "LAK": 5.72, "HSE06": 5.45}, {"member": "cell 5, site 152, O 154 (In3)", "r²SCAN": 5.95, "LAK": 6.11, "HSE06": 5.98}, {"member": "cell 6, site 156, O 107 (In2)", "r²SCAN": 6.3, "LAK": 5.97, "HSE06": 6.55}, {"member": "cell 7, site 136, O 131 (In2Zn)", "r²SCAN": 6.71, "LAK": 7.04, "HSE06": 6.68}, {"member": "cell 8, site 85, O 94 (InGaZn)", "r²SCAN": 4.03, "LAK": 4.34, "HSE06": 4.03}], "agreement": {"margin": 0.02, "all methods": {"on_each_member's_sign": {"agree": 8, "disagree": 0}, "on_each_pair's_order": {"agree": 24, "disagree": 3, "too_close_to_tell": 1}}, "LAK against r²SCAN": {"on_each_member's_sign": {"agree": 8, "disagree": 0}, "on_each_pair's_order": {"agree": 25, "disagree": 2, "too_close_to_tell": 1}, "mean_difference": 0.095, "mean_absolute_difference_as_percent_of_the_mean_size": 4.2, "mean_absolute_difference_in_changes_between_members_as_percent_of_their_mean_size": 24.7}, "HSE06 against r²SCAN": {"on_each_member's_sign": {"agree": 8, "disagree": 0}, "on_each_pair's_order": {"agree": 27, "disagree": 1}, "mean_difference": 0.0625, "mean_absolute_difference_as_percent_of_the_mean_size": 1.4, "mean_absolute_difference_in_changes_between_members_as_percent_of_their_mean_size": 10.6}}}, {"quantity": "the size of ⁶⁷Zn's C_Q at the nearest metal to an H on metal at charge 0, in MHz", "methods_and_checks": ["Plane-wave PAW DFT in VASP 6.6.1, with the potentials In_d, Ga_d_GW, Zn, O and H, at 450 eV, in a periodic amorphous cell of about 72 metal atoms, made self-consistent at the one k-point (¼, ¼, ¼). Each run begins with a rough one in PBEsol, which in a charged cell gives a BRMIX warning, as it starts from neutral atoms. Every run is a single point at a structure that r²SCAN relaxed in our DFT code, in a cell that a learned potential had quenched. A defect's structure is a minimum from a search about one site. It needn't be the lowest there, nor its charge the stable one. The cell has one defect for about 100 O, and a uniform background cancels any charge. Its O are matched to the perfect film's by the least movement, which also names any vacant site, and a distance from the defect is from the nearest of that site and its H. r²SCAN and LAK are meta-GGAs, and HSE06 is a screened hybrid. A quadrupole coupling, as NMR sees it, is C_Q = eQV_zz/h, where V_zz is the largest principal value in size of the electric field gradient at the nucleus, with the atoms at rest and no spin. η is that tensor's asymmetry, from 0 to 1, and near 1 the sign of C_Q means little. Q is 2.85783 for ²H, −25.58 for ¹⁷O, 772 for ¹¹⁵In, 107 for ⁷¹Ga and 122 for ⁶⁷Zn, in mb (Pyykkö, Mol. Phys. 116, 1328, 2018), the last good to 8%. The cores are frozen, so their polarisation is left out. The atoms described are any H, any hydroxyl's O, the nearest metal to any H on metal and, where electrons are trapped, the nearby metal or pair of metals whose spheres gain most s electrons in r²SCAN. Beside an H, those must also match the metals that hold the electrons in our DFT code. If that leaves no O or no metal, the most changed one is added, which is that within 4 Å whose 1s level the defect moves most, up or down. In, Ga and Zn count as bonded to O within 2.65, 2.35 and 2.5 Å, and to H within 2.45, 2.2 and 2.25, and H to O within 1.3. Against PySCF's r²SCAN with all electrons in 11 small molecules, the gradients at In, Ga and Zn were on average 10 to 12% too small with the usual potentials, and 2 to 4% with semicore ones, which free the next s and p shells. With either they were about 4% too small at O, and 3% too large at H. In four cells of amorphous InGaZnO₄, semicore potentials raised In's by 10%, Ga's by 9% and Zn's by 4%. No value here is corrected for that. In five defects' cells with the usual potentials, a cutoff of 600 eV or four k-points moved an element's in r²SCAN by under 1% on average. No larger cell was tried, and no second code has repeated a film. Against seven measured couplings of Zn, Ga and O in crystalline oxides and hydroxides, r²SCAN's median miss was 20%, which misses our bar of 15%, LAK's 20% and HSE06's 18%. r²SCAN's were 20 to 26% too small at three Ga, 43% at the one Zn, and up to 17% too large at three O. With semicore potentials, which we tried afterwards, its median miss was 18%. We found none at In or H, or in a film."], "members": [{"member": "cell 2, site 166, Zn 55 (2 O and 1 H)", "note": "Its form leaves a lasting rearrangement of the film.", "r²SCAN": 46.4, "LAK": 47.2, "HSE06": 47.6}, {"member": "cell 3, site 116, Zn 60 (2 O and 2 H)", "note": "Its form leaves a lasting rearrangement of the film.", "r²SCAN": 16.5, "LAK": 16.6, "HSE06": 16.7}, {"member": "cell 7, site 136, Zn 54 (3 O and 1 H)", "r²SCAN": 14.9, "LAK": 15.0, "HSE06": 15.6}, {"member": "cell 8, site 85, Zn 57 (3 O and 1 H)", "r²SCAN": 6.4, "LAK": 6.3, "HSE06": 6.7}], "agreement": {"margin": 0.2, "all methods": {"on_each_member's_sign": {"agree": 4, "disagree": 0}, "on_each_pair's_order": {"agree": 6, "disagree": 0}}, "LAK against r²SCAN": {"on_each_member's_sign": {"agree": 4, "disagree": 0}, "on_each_pair's_order": {"agree": 6, "disagree": 0}, "mean_difference": 0.225, "mean_absolute_difference_as_percent_of_the_mean_size": 1.3, "mean_absolute_difference_in_changes_between_members_as_percent_of_their_mean_size": 2.2}, "HSE06 against r²SCAN": {"on_each_member's_sign": {"agree": 4, "disagree": 0}, "on_each_pair's_order": {"agree": 6, "disagree": 0}, "mean_difference": 0.6, "mean_absolute_difference_as_percent_of_the_mean_size": 2.9, "mean_absolute_difference_in_changes_between_members_as_percent_of_their_mean_size": 2.8}}}, {"quantity": "the size of ¹¹⁵In's C_Q at the nearest metal to an H on metal at charge 0, in MHz", "methods_and_checks": ["Plane-wave PAW DFT in VASP 6.6.1, with the potentials In_d, Ga_d_GW, Zn, O and H, at 450 eV, in a periodic amorphous cell of about 72 metal atoms, made self-consistent at the one k-point (¼, ¼, ¼). Each run begins with a rough one in PBEsol, which in a charged cell gives a BRMIX warning, as it starts from neutral atoms. Every run is a single point at a structure that r²SCAN relaxed in our DFT code, in a cell that a learned potential had quenched. A defect's structure is a minimum from a search about one site. It needn't be the lowest there, nor its charge the stable one. The cell has one defect for about 100 O, and a uniform background cancels any charge. Its O are matched to the perfect film's by the least movement, which also names any vacant site, and a distance from the defect is from the nearest of that site and its H. r²SCAN and LAK are meta-GGAs, and HSE06 is a screened hybrid. A quadrupole coupling, as NMR sees it, is C_Q = eQV_zz/h, where V_zz is the largest principal value in size of the electric field gradient at the nucleus, with the atoms at rest and no spin. η is that tensor's asymmetry, from 0 to 1, and near 1 the sign of C_Q means little. Q is 2.85783 for ²H, −25.58 for ¹⁷O, 772 for ¹¹⁵In, 107 for ⁷¹Ga and 122 for ⁶⁷Zn, in mb (Pyykkö, Mol. Phys. 116, 1328, 2018), the last good to 8%. The cores are frozen, so their polarisation is left out. The atoms described are any H, any hydroxyl's O, the nearest metal to any H on metal and, where electrons are trapped, the nearby metal or pair of metals whose spheres gain most s electrons in r²SCAN. Beside an H, those must also match the metals that hold the electrons in our DFT code. If that leaves no O or no metal, the most changed one is added, which is that within 4 Å whose 1s level the defect moves most, up or down. In, Ga and Zn count as bonded to O within 2.65, 2.35 and 2.5 Å, and to H within 2.45, 2.2 and 2.25, and H to O within 1.3. Against PySCF's r²SCAN with all electrons in 11 small molecules, the gradients at In, Ga and Zn were on average 10 to 12% too small with the usual potentials, and 2 to 4% with semicore ones, which free the next s and p shells. With either they were about 4% too small at O, and 3% too large at H. In four cells of amorphous InGaZnO₄, semicore potentials raised In's by 10%, Ga's by 9% and Zn's by 4%. No value here is corrected for that. In five defects' cells with the usual potentials, a cutoff of 600 eV or four k-points moved an element's in r²SCAN by under 1% on average. No larger cell was tried, and no second code has repeated a film. Against seven measured couplings of Zn, Ga and O in crystalline oxides and hydroxides, r²SCAN's median miss was 20%, which misses our bar of 15%, LAK's 20% and HSE06's 18%. r²SCAN's were 20 to 26% too small at three Ga, 43% at the one Zn, and up to 17% too large at three O. With semicore potentials, which we tried afterwards, its median miss was 18%. We found none at In or H, or in a film."], "members": [{"member": "cell 5, site 152, In 1 (4 O and 1 H)", "r²SCAN": 612.0, "LAK": 603.0, "HSE06": 641.0}, {"member": "cell 5, site 152, In 7 (4 O and 1 H)", "r²SCAN": 236.0, "LAK": 231.0, "HSE06": 249.0}, {"member": "cell 6, site 156, In 19 (4 O and 1 H)", "note": "Its form relaxes to another structure in HSE06.", "r²SCAN": 291.0, "LAK": 290.0, "HSE06": 304.0}, {"member": "cell 6, site 156, In 23 (4 O and 1 H)", "note": "Its form relaxes to another structure in HSE06.", "r²SCAN": 107.0, "LAK": 107.0, "HSE06": 111.0}, {"member": "cell 7, site 136, In 4 (4 O and 1 H)", "r²SCAN": 591.0, "LAK": 578.0, "HSE06": 620.0}, {"member": "cell 8, site 85, In 21 (4 O and 1 H)", "r²SCAN": 491.0, "LAK": 485.0, "HSE06": 513.0}], "agreement": {"margin": 2.0, "all methods": {"on_each_member's_sign": {"agree": 6, "disagree": 0}, "on_each_pair's_order": {"agree": 15, "disagree": 0}}, "LAK against r²SCAN": {"on_each_member's_sign": {"agree": 6, "disagree": 0}, "on_each_pair's_order": {"agree": 15, "disagree": 0}, "mean_difference": -5.67, "mean_absolute_difference_as_percent_of_the_mean_size": 1.5, "mean_absolute_difference_in_changes_between_members_as_percent_of_their_mean_size": 2.4}, "HSE06 against r²SCAN": {"on_each_member's_sign": {"agree": 6, "disagree": 0}, "on_each_pair's_order": {"agree": 15, "disagree": 0}, "mean_difference": 18.3, "mean_absolute_difference_as_percent_of_the_mean_size": 4.7, "mean_absolute_difference_in_changes_between_members_as_percent_of_their_mean_size": 4.8}}}, {"quantity": "the size of ¹¹⁵In's C_Q at the nearest metal to an H on metal at charge +2, in MHz", "methods_and_checks": ["Plane-wave PAW DFT in VASP 6.6.1, with the potentials In_d, Ga_d_GW, Zn, O and H, at 450 eV, in a periodic amorphous cell of about 72 metal atoms, made self-consistent at the one k-point (¼, ¼, ¼). Each run begins with a rough one in PBEsol, which in a charged cell gives a BRMIX warning, as it starts from neutral atoms. Every run is a single point at a structure that r²SCAN relaxed in our DFT code, in a cell that a learned potential had quenched. A defect's structure is a minimum from a search about one site. It needn't be the lowest there, nor its charge the stable one. The cell has one defect for about 100 O, and a uniform background cancels any charge. Its O are matched to the perfect film's by the least movement, which also names any vacant site, and a distance from the defect is from the nearest of that site and its H. r²SCAN and LAK are meta-GGAs, and HSE06 is a screened hybrid. A quadrupole coupling, as NMR sees it, is C_Q = eQV_zz/h, where V_zz is the largest principal value in size of the electric field gradient at the nucleus, with the atoms at rest and no spin. η is that tensor's asymmetry, from 0 to 1, and near 1 the sign of C_Q means little. Q is 2.85783 for ²H, −25.58 for ¹⁷O, 772 for ¹¹⁵In, 107 for ⁷¹Ga and 122 for ⁶⁷Zn, in mb (Pyykkö, Mol. Phys. 116, 1328, 2018), the last good to 8%. The cores are frozen, so their polarisation is left out. The atoms described are any H, any hydroxyl's O, the nearest metal to any H on metal and, where electrons are trapped, the nearby metal or pair of metals whose spheres gain most s electrons in r²SCAN. Beside an H, those must also match the metals that hold the electrons in our DFT code. If that leaves no O or no metal, the most changed one is added, which is that within 4 Å whose 1s level the defect moves most, up or down. In, Ga and Zn count as bonded to O within 2.65, 2.35 and 2.5 Å, and to H within 2.45, 2.2 and 2.25, and H to O within 1.3. Against PySCF's r²SCAN with all electrons in 11 small molecules, the gradients at In, Ga and Zn were on average 10 to 12% too small with the usual potentials, and 2 to 4% with semicore ones, which free the next s and p shells. With either they were about 4% too small at O, and 3% too large at H. In four cells of amorphous InGaZnO₄, semicore potentials raised In's by 10%, Ga's by 9% and Zn's by 4%. No value here is corrected for that. In five defects' cells with the usual potentials, a cutoff of 600 eV or four k-points moved an element's in r²SCAN by under 1% on average. No larger cell was tried, and no second code has repeated a film. Against seven measured couplings of Zn, Ga and O in crystalline oxides and hydroxides, r²SCAN's median miss was 20%, which misses our bar of 15%, LAK's 20% and HSE06's 18%. r²SCAN's were 20 to 26% too small at three Ga, 43% at the one Zn, and up to 17% too large at three O. With semicore potentials, which we tried afterwards, its median miss was 18%. We found none at In or H, or in a film."], "members": [{"member": "cell 5, site 152, In 7 (4 O and 1 H)", "r²SCAN": 106.0, "LAK": 102.0, "HSE06": 112.0}, {"member": "cell 6, site 156, In 22 (5 O and 1 H)", "r²SCAN": 178.0, "LAK": 178.0, "HSE06": 189.0}, {"member": "cell 8, site 85, In 21 (5 O and 1 H)", "r²SCAN": 240.0, "LAK": 238.0, "HSE06": 253.0}], "agreement": {"margin": 2.0, "all methods": {"on_each_member's_sign": {"agree": 3, "disagree": 0}, "on_each_pair's_order": {"agree": 3, "disagree": 0}}, "LAK against r²SCAN": {"on_each_member's_sign": {"agree": 3, "disagree": 0}, "on_each_pair's_order": {"agree": 3, "disagree": 0}, "mean_difference": -2.0, "mean_absolute_difference_as_percent_of_the_mean_size": 1.1, "mean_absolute_difference_in_changes_between_members_as_percent_of_their_mean_size": 3.0}, "HSE06 against r²SCAN": {"on_each_member's_sign": {"agree": 3, "disagree": 0}, "on_each_pair's_order": {"agree": 3, "disagree": 0}, "mean_difference": 10.0, "mean_absolute_difference_as_percent_of_the_mean_size": 5.7, "mean_absolute_difference_in_changes_between_members_as_percent_of_their_mean_size": 5.2}}}]}